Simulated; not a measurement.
{"formula": "C10H10CoI", "space_group": "Cmcm", "property": "orbital make-up of the electronic states", "method": {"name": "r²SCAN+rVV10, with Löwdin's projections of the states", "program": "our DFT code", "known_error": "In our tests on 61 crystals, our DFT code and VASP agreed within 0.05 eV on a centre and 1 point on a share nine times in ten, but another choice of orbitals often changes a share by 10 to 60% of itself, and typically moves a centre by 0.1 eV, or by 0.3 for an early metal's d and 0.7 for a metal's p."}, "notes": ["Our DFT code projects the states on free atoms' orbitals, made orthogonal by Löwdin's method, and our own script averages over energy, so counts and shares are approximate.", "A shell's centre is the mean energy of the middle 80% of its filled states, over all its element's atoms, and its marks are the means around their 10% and 90% points. Its count includes its share of the bonds, so a formally empty shell has one too.", "Energies are from the valence-band top, and states are counted down to −12 eV, or −17 for C 2p and I 5p. A shell may have gaps between its marks, so its centre is a mean and needn't be a level. Weight in a distant band can pull a mark far out, and the centre too.", "The shares of the highest filled and the lowest empty state are means over any states that are degenerate with them. Those within 0.3 eV can differ, since a flatter band nearby can outweigh that state.", "The rest of the states lies in shells that aren't named, such as most elements' outer s, or in no orbital, as between the atoms. Most metals' empty p shells aren't projected on, so their neighbours' counts and shares take in part of that weight.", "These states are calculated without spin–orbit coupling, which would split I 5p.", "The remaining notes are on the crystal's structure and ground state.", "With spin–orbit coupling a gap in r²SCAN+rVV10 is usually too narrow, so it needn't be nearer the real one than the gap without."], "caution": "The crystal's structure or ground state is in some doubt; see the notes after the results.", "values": {"filled_shells": {"Co 3d": {"electrons_per_atom": 7.5, "centre_eV": -2.04, "lower_mark_eV": -4.6, "upper_mark_eV": -1.5}, "C 2p": {"electrons_per_atom": 3.0, "centre_eV": null, "lower_mark_eV": null, "upper_mark_eV": -2.4}, "H 1s": {"electrons_per_atom": 0.7, "centre_eV": -7.11, "lower_mark_eV": -9.7, "upper_mark_eV": -4.9}, "I 5p": {"electrons_per_atom": 5.8, "centre_eV": -0.14, "lower_mark_eV": -0.2, "upper_mark_eV": -0.1}}, "shares_within_0.3_eV_of_the_valence_band_top_percent": {"I 5p": 95, "C 2p": 2, "H 1s": 1, "the rest": 2}, "shares_within_0.3_eV_of_the_conduction_band_bottom_percent": {"C 2p": 51, "Co 3d": 45, "H 1s": 1, "the rest": 3}, "shares_of_the_highest_filled_state_percent": {"I 5p": 94, "C 2p": 4, "the rest": 1}, "shares_of_the_lowest_empty_state_percent": {"C 2p": 49, "Co 3d": 46, "H 1s": 1, "the rest": 3}}, "structure": {"cell": {"a": 11.274, "b": 9.382, "c": 8.923}, "sites": [["Co", "4c", 0, 0.2074, 0.25], ["C", "8g", 0.144, 0.0791, 0.25], ["C", "16h", 0.1418, 0.3133, 0.1701], ["C", "16h", 0.1433, 0.1688, 0.1208], ["H", "8g", 0.1365, 0.9639, 0.25], ["H", "16h", 0.1327, 0.4063, 0.0997], ["H", "16h", 0.136, 0.1363, 0.005], ["I", "4c", 0, 0.6889, 0.25]], "relaxed_in": "r²SCAN+rVV10", "starting_structure": "a measured one from the Crystallography Open Database"}, "ground_state": {"method": "r²SCAN+rVV10", "program": "our DFT code", "energy_above_hull_meV_per_atom": 163, "magnetic_order": "none"}, "notes_on_the_results": {"notes": ["Part of C 2p lies far down, among the s bands, which pull its lower mark down to −11.1 eV, and can pull its centre too, which comes out at −5.97 eV, so neither is given as a value.", "The remaining notes are on the crystal's structure and ground state.", "In our tests on crystals of molecules, so narrow a gap in r²SCAN+rVV10 was typically 40 to 50% narrower than HSE06's."]}, "run_times": {"this_property": ["Our DFT code, r²SCAN+rVV10 single point with density of states (44 atoms, 48 k-points, 448-point k-mesh for the density of states): 49 s on 16 vCPUs (AMD EPYC)."]}}